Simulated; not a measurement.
{"material": "amorphous Ba₀.₈Zr₀.₂O₁.₂ on monolayer WSe₂", "family": "amorphous insulators on monolayer channels", "design": {"channel": "WSe2", "host": "Ba", "guest": "Zr", "share": 0.2, "nitrogen": 0}, "what": "one periodic stack of amorphous Ba₀.₈Zr₀.₂O₁.₂ and monolayer WSe₂, with two interfaces", "formula": "Ba40W12Zr10H8O64Se24", "method": "A stack is periodic, with one perfect trigonal prismatic sheet of 12 formula units between the two faces of a film of the insulator. The film was melted and quenched alone by the learned potential PET-MAD, with every mass set to 25 u, and four hydrogens on each face, which extra anions balance (two H₂O in an oxide). Restraints kept it within 21 Å, the anions apart, and each hydrogen on an anion near its face. That potential, with D3's dispersion, laid the sheet on the film and set the stack's height. Then r²SCAN+rVV10 relaxed its atoms for up to about eight steps at Γ, and r²SCAN at one other k-point lined up the sheet and the film's middle by the potentials at their atoms. The insulator's edges are medians over 6 cells of the glass alone, which PET-MAD quenched and r²SCAN relaxed. They are from PBE0 with 1/ε∞ of exact exchange, in one snapshot of PET-MAD's zero-point and 300 K vibrations. The sheet is cut from the 2H crystal, as r²SCAN+rVV10 relaxes that. Its edges are the free sheet's in HSE06, each moved as spin–orbit coupling moves r²SCAN's. The code is our DFT code, but for the crystal, the spin–orbit shifts and the glass's ε∞, which are VASP's.", "check_against_measurements": {"summary": "This method failed its check, against 20 barriers for holes by photoemission on MoS₂ and WS₂ of one or more layers. A change of insulator was 1.31 eV off (root mean square), where 0.5 was allowed and predicting no change gives 1.28. The values were 1.0 eV off, and the worst, one each of TiO₂ and ZnO, 2.5 eV. Three changes of channel on silica were 0.95 eV off, against 0.57. Six conduction edges by internal photoemission were from 0.4 eV too low to 1.4 eV too high. These figures are from before hydrogen was tethered to the anions in the melt. The channel's gap, which the barrier for electrons subtracts, is unchecked, as are the density, the permittivity and the bonds.", "properties": {}}, "caveats": ["The barriers rest on the dipoles of the film's faces, which the potential and the assumed amount of hydrogen set, and the standard errors leave that out. The potential feels no long-range field, and nothing keeps a film unpolarised. So a stack's barriers are for the film's middle, between faces whose own can differ by 2 eV. An insulator that is grown on a sheet may meet it quite differently, and its screening of the sheet's gap isn't included.", "A stack has a gap if r²SCAN gives it over 0.3 eV at its one k-point. The others are averaged in, and the mean is unsound if they are the majority.", "By our own rule, a cell is partly crystallised if its cations' strongest Bragg peak is over half a perfect crystal's. Glassy ones have 0.15 to 0.4 of it, and some lie between.", "The hybrid's gaps of these glasses can miss those of real films by about 2 eV either way. Silica's is 9.9 eV against a measured 8.9 (Afanas'ev and Stesmans, 2000).", "The quick quench leaves defects in some films, such as molecules of water, or silicon with under four anions."], "this_stack": {"electron_barrier_ev": 3.098, "hole_barrier_ev": -0.655, "r2scan_gap_at_one_k_point_ev": 0.156}, "mean_of_all_stacks": {"electron_barrier_ev": 2.661, "hole_barrier_ev": -0.219, "percent_with_a_gap": 62.5}, "partly_crystallised": false, "strongest_bragg_peak_of_the_cations": 0.388, "closest_pair_across_without_hydrogen": {"atoms": "Se–O", "angstrom": 2.8}, "hydrogens_on_no_anion": 0, "oxygens_with_two_or_more_hydrogens": 0, "quench_ps": 14.7, "structure_from_learned_potential": {"lattice_angstrom": [[11.424, 0.0, 0.0], [-5.712, 9.894, 0.0], [0.0, 0.0, 28.61]], "sites_fractional": [["W", 0.1525, 0.6708, 0.0592], ["Se", 0.8184, 0.3351, 0.001], ["Se", 0.8204, 0.3373, 0.1181], ["W", 0.321, 0.0037, 0.0604], ["Se", 0.9861, 0.6705, 0.0011], ["Se", 0.9864, 0.669, 0.1179], ["W", 0.1527, 0.1719, 0.0603], ["Se", 0.8187, 0.8361, 0.0026], ["Se", 0.8203, 0.8373, 0.1184], ["W", 0.3194, 0.5032, 0.0601], ["Se", 0.9855, 0.1693, 0.0018], ["Se", 0.9862, 0.1717, 0.1183], ["W", 0.4851, 0.8366, 0.0608], ["Se", 0.153, 0.5031, 0.0014], ["Se", 0.1514, 0.5036, 0.1168], ["W", 0.4846, 0.3348, 0.0601], ["Se", 0.1533, 0.0042, 0.0032], ["Se", 0.1528, 0.004, 0.1177], ["W", 0.6525, 0.6705, 0.0605], ["Se", 0.3203, 0.3377, 0.0024], ["Se", 0.3192, 0.3373, 0.1185], ["W", 0.8196, 0.0042, 0.0606], ["Se", 0.4863, 0.6702, 0.0024], ["Se", 0.4843, 0.6692, 0.1183], ["W", 0.6525, 0.1714, 0.0606], ["Se", 0.3204, 0.8373, 0.0017], ["Se", 0.3175, 0.8356, 0.1183], ["W", 0.8218, 0.5031, 0.0594], ["Se", 0.4859, 0.1698, 0.0018], ["Se", 0.4859, 0.1701, 0.1187], ["W", 0.9856, 0.8352, 0.0602], ["Se", 0.6527, 0.5035, 0.0026], ["Se", 0.6541, 0.501, 0.1165], ["W", 0.9847, 0.3359, 0.0594], ["Se", 0.6512, 0.0038, 0.0038], ["Se", 0.6527, 0.0042, 0.1189], ["Ba", 0.336, 0.781, 0.5768], ["O", 0.7256, 0.4501, 0.2303], ["O", 0.3145, 0.9221, 0.3933], ["Ba", 0.9977, 0.7325, 0.6618], ["Ba", 0.6417, 0.6282, 0.2163], ["O", 0.8492, 0.2687, 0.4156], ["O", 0.3865, 0.604, 0.7933], ["O", 0.0832, 0.5855, 0.5607], ["O", 0.5224, 0.9105, 0.5107], ["O", 0.6025, 0.84, 0.6027], ["O", 0.118, 0.2885, 0.784], ["Ba", 0.5798, 0.0185, 0.6691], ["O", 0.1447, 0.3793, 0.2234], ["Ba", 0.7207, 0.5938, 0.4234], ["Zr", 0.4304, 0.7834, 0.819], ["O", 0.5831, 0.4225, 0.8875], ["Ba", 0.7332, 0.9533, 0.896], ["Ba", 0.0371, 0.333, 0.8587], ["Ba", 0.4475, 0.5582, 0.3397], ["O", 0.926, 0.464, 0.8192], ["O", 0.1891, 0.238, 0.8963], ["Ba", 0.4017, 0.0756, 0.5017], ["O", 0.3672, 0.7477, 0.3314], ["Ba", 0.8744, 0.6201, 0.5448], ["Ba", 0.0102, 0.5075, 0.2312], ["Zr", 0.6827, 0.0273, 0.7811], ["Ba", 0.6284, 0.6762, 0.7536], ["Ba", 0.4397, 0.8323, 0.2429], ["O", 0.4458, 0.7602, 0.8913], ["O", 0.5066, 0.8648, 0.7473], ["Ba", 0.0883, 0.9091, 0.2408], ["Ba", 0.3003, 0.6518, 0.7097], ["Zr", 0.3029, 0.0424, 0.626], ["O", 0.6465, 0.8466, 0.8193], ["O", 0.1207, 0.3323, 0.6661], ["Ba", 0.9248, 0.1041, 0.44], ["O", 0.5161, 0.6117, 0.4309], ["Ba", 0.9176, 0.016, 0.6541], ["O", 0.9535, 0.9891, 0.2919], ["O", 0.229, 0.6679, 0.4543], ["Ba", 0.6289, 0.7367, 0.5131], ["Ba", 0.9562, 0.3665, 0.607], ["O", 0.5971, 0.0864, 0.2556], ["Ba", 0.8192, 0.538, 0.314], ["O", 0.187, 0.9046, 0.5737], ["Ba", 0.4994, 0.2563, 0.2538], ["Ba", 0.0383, 0.9933, 0.5361], ["O", 0.8198, 0.0357, 0.7336], ["O", 0.0564, 0.6984, 0.3595], ["O", 0.8458, 0.8035, 0.5935], ["O", 0.8109, 0.0084, 0.52], ["O", 0.5748, 0.4282, 0.78], ["O", 0.4798, 0.5861, 0.6711], ["Ba", 0.3587, 0.1594, 0.3788], ["O", 0.3053, 0.5442, 0.5326], ["O", 0.2058, 0.0913, 0.4624], ["Ba", 0.6589, 0.2875, 0.8315], ["Ba", 0.6007, 0.3249, 0.5822], ["O", 0.2301, 0.3531, 0.373], ["Ba", 0.689, 0.175, 0.349], ["O", 0.3045, 0.8732, 0.6633], ["Ba", 0.1784, 0.9968, 0.8824], ["O", 0.4955, 0.0546, 0.5886], ["Ba", 0.2696, 0.2694, 0.7145], ["O", 0.0444, 0.5876, 0.7267], ["Ba", 0.3271, 0.4156, 0.6003], ["Ba", 0.9594, 0.3202, 0.7342], ["Ba", 0.3704, 0.38, 0.8305], ["O", 0.8873, 0.6891, 0.2321], ["O", 0.083, 0.3391, 0.4805], ["O", 0.1535, 0.0334, 0.669], ["O", 0.9406, 0.3726, 0.3076], ["O", 0.9411, 0.5073, 0.4696], ["O", 0.285, 0.0074, 0.3025], ["O", 0.8165, 0.1391, 0.8338], ["O", 0.248, 0.7621, 0.7963], ["O", 0.5883, 0.5534, 0.5814], ["Ba", 0.0773, 0.2464, 0.3004], ["Ba", 0.4702, 0.8314, 0.4211], ["O", 0.6659, 0.4226, 0.4938], ["O", 0.3299, 0.1959, 0.5796], ["O", 0.9271, 0.9169, 0.8755], ["O", 0.7416, 0.2296, 0.5298], ["Zr", 0.2374, 0.8204, 0.3304], ["O", 0.5808, 0.3431, 0.3336], ["Ba", 0.3164, 0.3774, 0.4624], ["O", 0.2465, 0.1052, 0.8023], ["Zr", 0.6786, 0.0369, 0.5554], ["O", 0.5169, 0.0023, 0.8249], ["O", 0.4101, 0.4402, 0.2536], ["O", 0.4531, 0.1894, 0.6735], ["Ba", 0.8113, 0.6692, 0.8675], ["O", 0.5788, 0.1926, 0.4334], ["O", 0.7783, 0.745, 0.684], ["O", 0.8751, 0.7822, 0.4787], ["Ba", 0.068, 0.4726, 0.3872], ["O", 0.8224, 0.475, 0.6321], ["O", 0.1831, 0.7473, 0.26], ["Zr", 0.7705, 0.8733, 0.3179], ["O", 0.7388, 0.9736, 0.3681], ["Ba", 0.6685, 0.39, 0.7065], ["O", 0.9327, 0.7394, 0.7868], ["Zr", 0.7545, 0.3171, 0.4677], ["Zr", 0.0394, 0.6479, 0.7922], ["O", 0.0589, 0.723, 0.8726], ["O", 0.6312, 0.8005, 0.2676], ["Zr", 0.654, 0.7028, 0.6281], ["O", 0.7355, 0.6978, 0.342], ["O", 0.7864, 0.1217, 0.6163], ["Zr", 0.1322, 0.5258, 0.5015], ["Ba", 0.3588, 0.0096, 0.7531], ["Ba", 0.9858, 0.0062, 0.7904], ["Ba", 0.0968, 0.799, 0.4416], ["O", 0.6745, 0.1861, 0.7481], ["H", 0.8188, 0.5767, 0.2268], ["H", 0.6822, 0.1223, 0.2396], ["H", 0.1545, 0.3477, 0.1934], ["H", 0.3268, 0.4267, 0.2391], ["H", 0.1992, 0.256, 0.9293], ["H", 0.3913, 0.7564, 0.9174], ["H", 0.5638, 0.4071, 0.9203], ["H", 0.0852, 0.6743, 0.8934]]}, "structure_after_r2scan": {"lattice_angstrom": [[11.424, 0.0, 0.0], [-5.712, 9.894, 0.0], [0.0, 0.0, 28.61]], "sites_fractional": [["W", 0.2041, 0.73, 0.0602], ["Se", 0.8708, 0.3966, 0.0029], ["Se", 0.8711, 0.3969, 0.1195], ["W", 0.3729, 0.0635, 0.0615], ["Se", 0.0378, 0.7304, 0.002], ["Se", 0.0395, 0.7293, 0.1202], ["W", 0.2042, 0.231, 0.0613], ["Se", 0.8716, 0.8959, 0.0031], ["Se", 0.872, 0.8965, 0.1205], ["W", 0.3705, 0.5626, 0.061], ["Se", 0.0368, 0.2293, 0.0028], ["Se", 0.0366, 0.2292, 0.1195], ["W", 0.5383, 0.8971, 0.0615], ["Se", 0.2042, 0.5623, 0.0022], ["Se", 0.2044, 0.5647, 0.1191], ["W", 0.5374, 0.3956, 0.0609], ["Se", 0.2046, 0.0628, 0.0039], ["Se", 0.2047, 0.0635, 0.1196], ["W", 0.706, 0.7304, 0.0618], ["Se", 0.3711, 0.3967, 0.0027], ["Se", 0.3717, 0.3969, 0.1197], ["W", 0.8711, 0.0624, 0.0614], ["Se", 0.5388, 0.7298, 0.0035], ["Se", 0.5371, 0.7291, 0.1198], ["W", 0.7035, 0.2301, 0.0616], ["Se", 0.3725, 0.8975, 0.0025], ["Se", 0.3701, 0.8954, 0.1195], ["W", 0.8735, 0.5652, 0.0613], ["Se", 0.5377, 0.2291, 0.0028], ["Se", 0.5381, 0.2307, 0.1202], ["W", 0.0368, 0.894, 0.0617], ["Se", 0.7057, 0.5642, 0.003], ["Se", 0.7055, 0.5617, 0.1191], ["W", 0.0379, 0.3965, 0.0611], ["Se", 0.7049, 0.0646, 0.0035], ["Se", 0.7047, 0.0634, 0.1201], ["Ba", 0.3162, 0.7617, 0.5734], ["O", 0.7313, 0.446, 0.2378], ["O", 0.3091, 0.9141, 0.3922], ["Ba", 0.9756, 0.7193, 0.6637], ["Ba", 0.641, 0.6092, 0.2314], ["O", 0.8162, 0.2609, 0.4096], ["O", 0.3642, 0.5655, 0.7909], ["O", 0.0532, 0.5581, 0.5629], ["O", 0.5167, 0.8995, 0.5119], ["O", 0.5915, 0.8264, 0.6066], ["O", 0.0937, 0.2457, 0.7867], ["Ba", 0.5541, 0.9906, 0.6685], ["O", 0.1655, 0.4018, 0.2149], ["Ba", 0.712, 0.602, 0.4209], ["Zr", 0.4059, 0.7445, 0.8164], ["O", 0.5655, 0.3892, 0.8925], ["Ba", 0.7011, 0.9143, 0.8934], ["Ba", 0.0189, 0.2943, 0.8591], ["Ba", 0.431, 0.552, 0.3411], ["O", 0.9098, 0.4268, 0.8164], ["O", 0.1803, 0.2132, 0.9018], ["Ba", 0.3826, 0.0547, 0.5013], ["O", 0.3614, 0.7429, 0.3301], ["Ba", 0.86, 0.6101, 0.5438], ["Ba", 0.018, 0.5107, 0.2315], ["Zr", 0.6575, 0.9932, 0.7806], ["Ba", 0.6082, 0.6464, 0.7507], ["Ba", 0.4361, 0.8277, 0.2439], ["O", 0.4114, 0.7106, 0.89], ["O", 0.4831, 0.8329, 0.7475], ["Ba", 0.0836, 0.9053, 0.2419], ["Ba", 0.275, 0.6138, 0.7065], ["Zr", 0.283, 0.0224, 0.625], ["O", 0.6259, 0.8096, 0.8175], ["O", 0.1202, 0.3427, 0.6717], ["Ba", 0.9015, 0.0951, 0.4416], ["O", 0.4981, 0.6011, 0.429], ["Ba", 0.8859, 0.9949, 0.6479], ["O", 0.9516, 0.9818, 0.2948], ["O", 0.2168, 0.6715, 0.465], ["Ba", 0.6321, 0.7393, 0.5162], ["Ba", 0.9402, 0.3722, 0.6197], ["O", 0.5913, 0.0774, 0.2594], ["Ba", 0.8046, 0.4855, 0.3208], ["O", 0.1722, 0.8871, 0.5714], ["Ba", 0.4879, 0.2365, 0.2557], ["Ba", 0.0326, 0.9868, 0.5354], ["O", 0.7973, 0.0132, 0.7331], ["O", 0.051, 0.6877, 0.3577], ["O", 0.8242, 0.784, 0.5916], ["O", 0.8068, 0.0109, 0.5263], ["O", 0.5762, 0.4128, 0.7872], ["O", 0.4697, 0.5591, 0.672], ["Ba", 0.3294, 0.1517, 0.3795], ["O", 0.2714, 0.5125, 0.5337], ["O", 0.188, 0.0782, 0.4613], ["Ba", 0.6421, 0.2504, 0.8348], ["Ba", 0.581, 0.3146, 0.5806], ["O", 0.2243, 0.342, 0.3701], ["Ba", 0.6213, 0.1139, 0.3586], ["O", 0.281, 0.8552, 0.6622], ["Ba", 0.1434, 0.9594, 0.8821], ["O", 0.4782, 0.0396, 0.5884], ["Ba", 0.2449, 0.2403, 0.7129], ["O", 0.0196, 0.5518, 0.724], ["Ba", 0.3088, 0.397, 0.6012], ["Ba", 0.9356, 0.2866, 0.7385], ["Ba", 0.3526, 0.3424, 0.8297], ["O", 0.8964, 0.6947, 0.2035], ["O", 0.07, 0.3357, 0.4693], ["O", 0.127, 0.0157, 0.6648], ["O", 0.9701, 0.3791, 0.3024], ["O", 0.9268, 0.498, 0.4673], ["O", 0.2791, 0.0025, 0.3016], ["O", 0.7901, 0.1058, 0.8344], ["O", 0.2232, 0.7244, 0.7951], ["O", 0.5643, 0.5389, 0.5787], ["Ba", 0.092, 0.2475, 0.2947], ["Ba", 0.4473, 0.8046, 0.4266], ["O", 0.6558, 0.4298, 0.4891], ["O", 0.3119, 0.1784, 0.5784], ["O", 0.8971, 0.8818, 0.8732], ["O", 0.7148, 0.2196, 0.5256], ["Zr", 0.2313, 0.8145, 0.3302], ["O", 0.5623, 0.3074, 0.3344], ["Ba", 0.3081, 0.3709, 0.4654], ["O", 0.226, 0.0721, 0.8046], ["Zr", 0.6646, 0.0382, 0.5561], ["O", 0.4935, 0.9609, 0.8283], ["O", 0.394, 0.4141, 0.2573], ["O", 0.4255, 0.1661, 0.6748], ["Ba", 0.7715, 0.6276, 0.8575], ["O", 0.5493, 0.1837, 0.4355], ["O", 0.7654, 0.7439, 0.6839], ["O", 0.8655, 0.7816, 0.4772], ["Ba", 0.0553, 0.4538, 0.3877], ["O", 0.7877, 0.4698, 0.6343], ["O", 0.1799, 0.7496, 0.258], ["Zr", 0.7661, 0.8633, 0.3184], ["O", 0.7212, 0.9399, 0.3731], ["Ba", 0.6442, 0.3601, 0.7087], ["O", 0.914, 0.7079, 0.7804], ["Zr", 0.7313, 0.3137, 0.4647], ["Zr", 0.0166, 0.6129, 0.7894], ["O", 0.0227, 0.6846, 0.869], ["O", 0.6365, 0.8095, 0.2658], ["Zr", 0.6362, 0.6824, 0.6282], ["O", 0.7259, 0.6738, 0.3283], ["O", 0.7644, 0.1252, 0.6183], ["Zr", 0.1049, 0.5066, 0.5021], ["Ba", 0.337, 0.9771, 0.7534], ["Ba", 0.9591, 0.9685, 0.7859], ["Ba", 0.0821, 0.788, 0.4402], ["O", 0.6415, 0.1506, 0.7513], ["H", 0.8435, 0.5954, 0.2096], ["H", 0.6852, 0.1229, 0.2501], ["H", 0.194, 0.3678, 0.1892], ["H", 0.3253, 0.4246, 0.2404], ["H", 0.2261, 0.2551, 0.9305], ["H", 0.3678, 0.7434, 0.9106], ["H", 0.5423, 0.3721, 0.9252], ["H", 0.0619, 0.6402, 0.8864]]}, "definitions": "The barrier for holes is the channel's valence edge less the insulator's, and that for electrons is the insulator's conduction edge less the channel's. By our own rule, the glass's valence edge passes over one filled level for every 20 anions, which in oxides usually puts it 0.2 to 0.7 eV under the highest, and with nitrogen can put it further. Its conduction edge passes over up to as many empty levels that are spread over fewer than ten atoms.", "run_times": ["r²SCAN and HSE06 on the channel in our DFT code, 2 runs (3 to 12 atoms): 24 to 45 s each on 16 vCPUs (AMD EPYC, Intel Xeon).", "melt, quench and vibrations of the glass with PET-MAD, 6 runs (88 atoms): 732 to 1,873 s each on 4 vCPUs (AMD EPYC, Intel Xeon).", "r²SCAN relaxation of the glass in our DFT code, 6 runs (88 atoms): 224 to 3,549 s each on 16 vCPUs (AMD EPYC, Intel Xeon).", "levels of the glass in our DFT code, once with HSE06 and twice with dielectric-dependent PBE0, 6 runs (88 atoms): 292 to 3,812 s each on 16 vCPUs (AMD EPYC, Intel Xeon).", "melt and quench of the film with PET-MAD, 16 runs (122 atoms): 1,256 to 3,727 s each on 4 vCPUs (AMD EPYC).", "relaxation of the sheet on the film with PET-MAD and D3, 16 runs (158 atoms): 261 to 761 s each on 4 vCPUs (AMD EPYC, Intel Xeon).", "r²SCAN+rVV10 relaxation of the stack in our DFT code, 16 runs (158 atoms): 106 to 368 s each on 16 vCPUs (AMD EPYC, Intel Xeon)."]}